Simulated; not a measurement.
{"what": "The passage of one Sn atom through monolayer 1H-WSe₂ with one W vacancy.", "series": ["Metals through monolayer 1H-WSe₂ with one W vacancy (the metal changes)", "Sn through openings in monolayer 1H-WSe₂ (the opening changes)", "Sn through sheets with one metal vacancy (the sheet changes)"], "method": "Plane-wave PAW DFT in our DFT code, with a smooth cutoff about 450 eV, Gaussian smearing of 0.01 eV, a dipole correction and a search for lower electronic states at each minimum and top. Structures, and every value that names no other method, are from r²SCAN+rVV10 on Γ alone, at its own lattice constant. The values of HSE06+rVV10, rev-vdW-DF2, RPBE are single points at those structures, and not their own minima or saddles. HSE06's rVV10 has our DFT code's own fitted damping. RPBE has no dispersion. Each value under energies includes the change that r²SCAN+rVV10 gave on a Γ-centred 3×3 k-mesh. The periodic cell is neutral, with one guest, and the sheet free-standing, with no substrate, metal film or field. Energies are static, with no zero-point or thermal terms, and with collinear spin and no spin–orbit coupling.", "search": "The learned potential PET-MAD-S 1.6 proposed the structures: it dropped the atom on up to ten spots of each face (or of one, where they're alike) and put it at 16 random places in the sheet, all within 2.5 Å of the defect's middle, and relaxed 2 ways through, of which 1 had its minima relaxed in DFT. The minima and tops given here were then relaxed in r²SCAN+rVV10, with every atom free and the cell fixed, the tops by a climbing elastic band. The atom was also dropped into the widest channel in r²SCAN+rVV10 itself. The path is the lowest over all those hops, which may be joined through copies by symmetry. Hops that looked far lower than the highest weren't climbed. No path was tried on which the atom stays behind in place of one of the sheet's, so a lower route may exist.", "lab_check": "The barriers are unchecked, as we found no measured one for a metal's passage through a known opening. Against related measurements, mostly on supported sheets or bulk crystals, r²SCAN+rVV10 missed two of our marks. Taking a top under the free atom's energy plus 0.3 eV as passable, it gave 4 of 5 reported outcomes (3 of them inferred with DFT's help), but not the only one that was blocked, Au at bilayer silica. For K on graphene it gave a binding 46% (0.46 eV) stronger, and a height just over 7% lower, than those on graphite, against marks of 25% and 7%. It met our marks on 6 bond lengths in graphene's holes (1.2% off on average; 4 are EXAFS fits of N-doped carbon powders) and on adatoms' sites and magnetism (5 of 6 right, but not Co's site).", "known_errors": "The search can miss a lower path or minimum. A second one, with other random starts and twice the effort, moved 5 of 58 random cases' barriers by over 0.1 eV: one down by 0.4 eV (53%), and four up by 8 to 14%. Another learned potential led DFT to a barrier over 0.1 eV lower in 2 of 27 (by 4 to 5%), and to such a deeper minimum in 1 of 28 (by 7% of its binding). Cells about twice as large moved 10 barriers by 0.05 eV on average (1.5% of their mean, but 45% of the smallest), and their binding energies by up to 7%, though the cases that depend most on the k-mesh weren't among them. In 4 cases VASP, on the same structures, differed by up to 0.02 eV in the barrier (at most 8%) and up to 0.13 eV in the binding energy (29% of that one).", "definitions": "A minimum counts if the guest has pulled none of the sheet's atoms from its place and lies within 3.3 Å of the defect's axis, or else only where no other was found. A landing is the lowest such one that an atom dropped from that side relaxed into, which can lie within the sheet, or at which the proposed paths stopped at over 2.2 Å from the middle on that side, if the way from there has the same top. A barrier is the path's top over that landing, so it leaves out the energy to get away again afterwards. The binding energy is the free atom's and the empty sheet's, less that of the deepest minimum that counts, which needn't lie on the path. A height is over the sheet's middle plane, as that lies about the atom. The solid metal is β-Sn.", "empty_sheet": {"cell": "W26Se54", "unstrained_lattice_constant_A": 3.299, "faces_are_alike": false, "widest_straight_channel_radius_to_the_nuclei_A": 1.87, "cell_moment_muB": {"r²SCAN+rVV10": 0.0, "HSE06+rVV10": 0.0, "rev-vdW-DF2": 0.0, "RPBE": 0.0}, "highest_filled_and_lowest_empty_level_from_the_upper_vacuum_eV": {"r²SCAN+rVV10": [-5.15, -4.73], "HSE06+rVV10": [-5.41, -4.64]}, "about": "This is the lowest form that was found from starts near the plain cut. One whose atoms have hopped to other sites could be lower.", "largest_move_as_the_opening_relaxed_A": 0.28}, "free_atom_moment_muB": {"r²SCAN+rVV10": 2.0, "HSE06+rVV10": 2.0, "rev-vdW-DF2": 2.0, "RPBE": 2.0}, "outcome": "A trap lies on the path, out of which the atom has to climb about 2.2 eV in r²SCAN+rVV10, more than the barrier from above. On the way from below the atom meets a trap, out of which it has to climb about 2.2 eV in r²SCAN+rVV10, more than the barrier from that side. In r²SCAN+rVV10 the cell's moment is 0 μB at the upper landing and 2 at the top, so the barrier assumes that the spin changes freely on the way. In r²SCAN+rVV10 the opening holds the atom 3.8 eV more tightly than the perfect sheet does, so getting away costs more than passing.", "energies": {"barrier_from_above_eV": {"r²SCAN+rVV10": 0.84, "HSE06+rVV10": 0.65, "rev-vdW-DF2": 0.83, "RPBE": 0.96}, "barrier_from_below_eV": {"r²SCAN+rVV10": 0.83, "HSE06+rVV10": 0.64, "rev-vdW-DF2": 0.79, "RPBE": 0.94}, "binding_energy_eV": {"r²SCAN+rVV10": 4.82, "HSE06+rVV10": 5.59, "rev-vdW-DF2": 4.29, "RPBE": 3.43}, "top_over_the_free_atom_eV": {"r²SCAN+rVV10": -2.64, "HSE06+rVV10": -3.2, "rev-vdW-DF2": -2.41, "RPBE": -1.55}, "top_over_the_deepest_minimum_eV": {"r²SCAN+rVV10": 2.18, "HSE06+rVV10": 2.39, "rev-vdW-DF2": 1.88, "RPBE": 1.88}, "deepest_minimum_over_the_solid_metal_eV": {"r²SCAN+rVV10": -1.43}, "top_over_the_solid_metal_eV": {"r²SCAN+rVV10": 0.75}, "deepest_minimum_over_an_adatom_on_the_perfect_sheet_eV": {"r²SCAN+rVV10": -3.84, "HSE06+rVV10": -4.6, "rev-vdW-DF2": -3.32, "RPBE": -2.97}, "top_over_an_adatom_on_the_perfect_sheet_eV": {"r²SCAN+rVV10": -1.66, "HSE06+rVV10": -2.21, "rev-vdW-DF2": -1.44, "RPBE": -1.09}}, "agreement": {"barrier_from_above": "The 4 functionals span 0.31 eV (37% of r²SCAN+rVV10's value), and agree on the sign.", "binding_energy": "The 4 functionals span 2.16 eV (45% of r²SCAN+rVV10's value), and agree on the sign.", "top_over_the_free_atom": "The 4 functionals span 1.65 eV (62% of r²SCAN+rVV10's value), and agree on the sign."}, "landing_from_above": {"height_A": 2.94, "nearest_neighbours_A": {"Se": [2.61, 2.61, 2.61]}, "guest_hirshfeld_moment_muB": 0.0, "guest_bader_charge_e": 0.87, "largest_move_of_a_sheet_atom_A": 0.58, "cell_moment_muB": {"r²SCAN+rVV10": 0.0, "HSE06+rVV10": 0.0, "rev-vdW-DF2": 0.0, "RPBE": 0.0}, "highest_filled_and_lowest_empty_level_from_the_upper_vacuum_eV": {"r²SCAN+rVV10": [-4.86, -4.44], "HSE06+rVV10": [-5.1, -4.34]}}, "landing_from_below": {"height_A": -2.95, "nearest_neighbours_A": {"Se": [2.61, 2.61, 2.61]}, "guest_hirshfeld_moment_muB": 0.05, "guest_bader_charge_e": 0.87, "largest_move_of_a_sheet_atom_A": 0.72, "cell_moment_muB": {"r²SCAN+rVV10": 2.0, "HSE06+rVV10": 2.0, "rev-vdW-DF2": 2.0, "RPBE": 2.0}, "highest_filled_and_lowest_empty_level_from_the_upper_vacuum_eV": {"r²SCAN+rVV10": [-4.97, -4.64], "HSE06+rVV10": [-5.23, -4.53]}}, "deepest_minimum": {"height_A": -0.0, "nearest_neighbours_A": {"Se": [2.64, 2.64, 2.64, 2.64, 2.71, 2.71]}, "guest_hirshfeld_moment_muB": 0.06, "guest_bader_charge_e": 1.33, "largest_move_of_a_sheet_atom_A": 0.38, "cell_moment_muB": {"r²SCAN+rVV10": 2.0, "HSE06+rVV10": 2.0, "rev-vdW-DF2": 2.0, "RPBE": 2.0}, "highest_filled_and_lowest_empty_level_from_the_upper_vacuum_eV": {"r²SCAN+rVV10": [-5.0, -4.71], "HSE06+rVV10": [-5.22, -4.56]}}, "top_of_the_path": {"height_A": 1.68, "nearest_neighbours_A": {"Se": [2.47, 2.47, 2.47]}, "guest_hirshfeld_moment_muB": 0.1, "guest_bader_charge_e": 1.07, "largest_move_of_a_sheet_atom_A": 0.75, "cell_moment_muB": {"r²SCAN+rVV10": 2.0, "HSE06+rVV10": 2.0, "rev-vdW-DF2": 2.0, "RPBE": 2.0}, "highest_filled_and_lowest_empty_level_from_the_upper_vacuum_eV": {"r²SCAN+rVV10": [-4.69, -4.32], "HSE06+rVV10": [-4.76, -4.24]}, "energy_of_bending_the_sheet_alone_eV": 1.48}, "path": {"about": "From above to below, in r²SCAN+rVV10, without the finer mesh. Energies count from the landing from above, and the images' include the smearing's entropy.", "steps": [{"minimum_eV": 0.0, "height_A": 2.94, "nearest_neighbours_A": {"Se": [2.61, 2.61, 2.61]}}, {"hop": "climbed", "top_eV": 0.87, "images_height_A": [2.94, 2.51, 1.68, 0.82, 0.3, -0.0], "images_eV": [0.0, 0.23, 0.87, -0.32, -1.09, -1.31], "images_cell_moment_muB": [0.0, 2.0, 2.0, 2.0, 2.0, 2.0]}, {"minimum_eV": -1.31, "height_A": -0.0, "nearest_neighbours_A": {"Se": [2.64, 2.64, 2.64, 2.64, 2.71, 2.71]}}, {"hop": "climbed", "top_eV": 0.87, "images_height_A": [-0.0, -0.25, -0.84, -1.68, -2.37, -2.95], "images_eV": [-1.31, -1.15, -0.29, 0.87, 0.36, 0.01], "images_cell_moment_muB": [2.0, 2.0, 2.0, 2.0, 2.0, 2.0]}, {"minimum_eV": 0.01, "height_A": -2.95, "nearest_neighbours_A": {"Se": [2.61, 2.61, 2.61]}}], "crosses_this_far_from_the_axis_A": 0.0}, "structures": {"about": "Cartesian positions in Å, from r²SCAN+rVV10, of the guest and of 24 of the sheet's atoms about its way.", "cell": [[14.846, 8.572, 0.0], [-14.846, 8.572, 0.0], [0.0, 0.0, 17.0]], "empty": ["W 3.34 -0.06 0.00", "Se 5.00 -0.96 -1.69", "Se -3.28 1.87 1.69", "Se -3.23 1.89 -1.60", "Se 1.62 -0.92 1.52", "Se 1.77 -1.02 -1.77", "W -1.61 2.90 0.11", "Se 0.00 2.09 1.87", "Se 0.00 1.78 -1.42", "Se -1.64 4.77 -1.61", "W 1.61 2.90 0.11", "Se 3.28 1.87 1.69", "Se 3.23 1.90 -1.60", "Se 1.64 4.77 -1.61", "W -1.73 -2.85 -0.11", "Se 0.00 -3.72 1.54", "Se 0.00 -3.79 -1.74", "W 1.73 -2.85 -0.12", "Se 3.31 -3.81 1.62", "Se -3.31 -3.81 1.62", "Se -4.99 -0.96 -1.69", "W -3.34 -0.06 0.00", "Se -1.63 -0.92 1.52", "Se -1.76 -1.02 -1.76"], "landing_from_above": ["Sn 0.00 -0.04 3.12", "W 3.41 0.01 0.07", "Se 4.95 -0.95 -1.67", "Se -3.35 1.92 1.72", "Se -3.25 1.89 -1.61", "Se 2.01 -1.14 1.88", "Se 1.65 -0.95 -1.44", "W -1.68 2.91 0.11", "Se 0.00 2.30 1.98", "Se 0.00 1.72 -1.27", "Se -1.64 4.73 -1.64", "W 1.68 2.91 0.11", "Se 3.35 1.92 1.73", "Se 3.25 1.89 -1.60", "Se 1.64 4.73 -1.64", "W -1.77 -2.89 0.00", "Se 0.00 -3.75 1.62", "Se 0.00 -3.72 -1.64", "W 1.77 -2.89 0.01", "Se 3.38 -3.90 1.66", "Se -3.38 -3.90 1.65", "Se -4.96 -0.95 -1.68", "W -3.41 0.01 0.07", "Se -2.01 -1.14 1.87", "Se -1.66 -0.95 -1.45"], "landing_from_below": ["Sn 0.03 0.02 -3.13", "W 3.38 -0.08 -0.04", "Se 5.07 -0.98 -1.67", "Se -3.26 1.88 1.61", "Se -3.33 1.93 -1.71", "Se 1.59 -0.95 1.36", "Se 2.01 -1.18 -1.92", "W -1.71 2.96 -0.07", "Se -0.03 1.88 1.42", "Se -0.02 2.32 -1.89", "Se -1.69 4.90 -1.67", "W 1.62 2.96 -0.02", "Se 3.22 1.85 1.63", "Se 3.27 1.89 -1.65", "Se 1.68 4.88 -1.66", "W -1.68 -2.91 -0.08", "Se 0.00 -3.76 1.61", "Se 0.00 -3.85 -1.72", "W 1.71 -2.96 -0.09", "Se 3.31 -3.82 1.67", "Se -3.28 -3.79 1.66", "Se -5.05 -0.97 -1.68", "W -3.36 0.00 -0.07", "Se -1.55 -0.89 1.40", "Se -1.97 -1.14 -1.91"], "deepest_minimum": ["Sn 0.04 0.02 0.00", "W 3.43 0.02 0.00", "Se 5.01 -0.97 -1.68", "Se -3.28 1.89 1.64", "Se -3.28 1.89 -1.64", "Se 1.79 -1.02 1.67", "Se 1.80 -1.02 -1.67", "W -1.68 3.01 0.00", "Se 0.01 2.07 1.67", "Se 0.01 2.07 -1.67", "Se -1.65 4.84 -1.70", "W 1.74 2.96 0.00", "Se 3.33 1.92 1.67", "Se 3.33 1.92 -1.67", "Se 1.67 4.83 -1.68", "W -1.78 -2.98 0.00", "Se 0.00 -3.79 1.64", "Se 0.00 -3.79 -1.64", "W 1.77 -2.96 0.00", "Se 3.36 -3.85 1.70", "Se -3.38 -3.87 1.70", "Se -5.04 -0.99 -1.70", "W -3.47 -0.05 0.00", "Se -1.81 -1.05 1.65", "Se -1.82 -1.05 -1.66"], "top_of_the_path": ["Sn 0.00 0.00 1.90", "W 3.43 -0.03 0.09", "Se 4.94 -0.96 -1.68", "Se -3.34 1.93 1.71", "Se -3.24 1.87 -1.59", "Se 2.14 -1.23 1.96", "Se 1.59 -0.92 -1.34", "W -1.69 2.99 0.09", "Se 0.00 2.47 1.97", "Se 0.00 1.83 -1.34", "Se -1.64 4.76 -1.68", "W 1.69 2.99 0.09", "Se 3.34 1.93 1.71", "Se 3.24 1.87 -1.59", "Se 1.64 4.76 -1.68", "W -1.74 -2.95 0.09", "Se 0.00 -3.85 1.71", "Se 0.00 -3.74 -1.59", "W 1.74 -2.95 0.09", "Se 3.42 -3.94 1.69", "Se -3.42 -3.94 1.69", "Se -4.94 -0.96 -1.68", "W -3.43 -0.03 0.09", "Se -2.14 -1.23 1.96", "Se -1.59 -0.92 -1.34"]}, "run_times": ["relaxation with r²SCAN+rVV10 in our DFT code (3 atoms): 8 s on 8 vCPUs (AMD EPYC).", "starting structures, relaxed by the learned potential PET-MAD-S 1.6 (80 atoms): 45 s on 4 vCPUs (AMD EPYC).", "r²SCAN+rVV10 relaxations in our DFT code, with searches for lower electronic states, 27 runs (80 to 81 atoms): 159 to 1,409 s each on 16 vCPUs (AMD EPYC, Intel Xeon).", "a search for resting places and paths, by the learned potential PET-MAD-S 1.6 (81 atoms): 174 s on 8 vCPUs (AMD EPYC).", "r²SCAN+rVV10 climbing elastic band in our DFT code, with a search for lower electronic states at its top, 2 runs (81 atoms): 1,035 to 1,520 s each on 16 vCPUs (AMD EPYC).", "single points in our DFT code, with searches for lower electronic states, by r²SCAN+rVV10, rev-vdW-DF2, RPBE, 6 runs (1 to 81 atoms): 136 to 1,886 s each on 16 vCPUs (AMD EPYC, Intel Xeon).", "HSE06+rVV10 single point in our DFT code, started from r²SCAN+rVV10's, with searches for lower electronic states, 6 runs (1 to 81 atoms): 23 to 73 s each on one H200.", "single points in our DFT code, with searches for lower electronic states, by r²SCAN+rVV10 (80 atoms): 164 s on 16 vCPUs (AMD EPYC).", "r²SCAN+rVV10 relaxation of the solid metal in our DFT code (2 atoms): 20 s on 8 vCPUs (AMD EPYC)."]}